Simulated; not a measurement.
{"material": "K(110) on MoSi₂(001) (molybdenum disilicide structure)", "family": "metal films on silicides and a germanide", "design": {"metal": "K(110)", "substrate": "MoSi2(001)"}, "interface": "K(110) on MoSi₂(001) (molybdenum disilicide structure)", "metal_structure": "bcc", "model": "A clean film on a clean face, at 0 K. It is strained to a common cell with at least six of its atoms to a layer, and never to a smaller one or a multiple of that, even where the two lattices match, so it usually meets the face at many different sites. The work of adhesion is the work to part them, or twice the metal's surface energy if that is less. The contact angle follows from it by the Young–Dupré equation.", "method": "r²SCAN+rVV10 with PAW at 450 eV, in the DFT code. The learned potential PET-MAD searched for the face's reconstruction and the film's placing, and DFT relaxed the lowest that it found, with the ceramic's lower half held and the film's outer layers rigid. There is no dipole correction. Each material's crystal and surface energy, and an insulator's band edges, were calculated once beforehand, and aren't among this design's timed runs.", "check_against_measurements": {"summary": "No measurement of wetting was found for these crystals, so the values are unchecked. On insulating oxides and halides, the same method's changes were 0.73 J/m² off, against 0.84 for predicting none.", "properties": {}}, "caution": "Some of these results are doubtful; see the notes after them.", "work_of_adhesion_J_per_m2": 0.26, "work_to_part_J_per_m2": 1.05, "work_to_part_before_sides_relax_J_per_m2": 1.14, "work_to_part_by_PET_MAD_J_per_m2": 0.65, "given_back_as_sides_relax_J_per_m2": {"film": 0.06, "ceramic": 0.03}, "contact_angle_degrees": 0, "metal_surface_energy_J_per_m2": 0.13, "ceramic_surface_energy_mean_of_both_faces_J_per_m2": 2.74, "first_layer_above_highest_ceramic_atom_angstrom": 2.57, "first_layer_to_nearest_ceramic_atom": {"K–Si": {"least_angstrom": 3.11, "mean_angstrom": 3.19, "film_atoms": 6, "film_atoms_near_the_least": 6, "near_means_within_angstrom": 0.35}, "K–Mo": {"least_angstrom": 3.88, "mean_angstrom": 3.94, "film_atoms": 6, "film_atoms_near_the_least": 6, "near_means_within_angstrom": 0.35}}, "in_the_top_angstrom_of_a_cell_of_the_bare_face": "1 Si", "area_angstrom2": 122.6, "film_principal_strains": [0.0444, -0.0153], "angle_as_laid_between_film_shortest_in_plane_bond_and_face_shortest_repeat_degrees": 0.0, "k_mesh": [3, 2, 1], "crystals": ["MoSi₂ is indexed in I4/mmm, with a = 3.197 Å, c = 7.811 Å, as DFT relaxed it. It started from the Crystallography Open Database's entry 1010282, which PET-MAD relaxed first."], "structure_relaxed_by_PET_MAD": {"cell_angstrom": [[9.59, 0.0, 0.0], [0.0, 12.787, 0.0], [0.0, 0.0, 35.313]], "elements": ["Si", "Si", "Si", "Si", "Si", "Si", "Si", "Si", "Si", "Si", "Si", "Si", "Mo", "Mo", "Mo", "Mo", "Mo", "Mo", "Mo", "Mo", "Mo", "Mo", "Mo", "Mo", "Si", "Si", "Si", "Si", "Si", "Si", "Si", "Si", "Si", "Si", "Si", "Si", "Si", "Si", "Si", "Si", "Si", "Si", "Si", "Si", "Si", "Si", "Si", "Si", "Mo", "Mo", "Mo", "Mo", "Mo", "Mo", "Mo", "Mo", "Mo", "Mo", "Mo", "Mo", "Si", "Si", "Si", "Si", "Si", "Si", "Si", "Si", "Si", "Si", "Si", "Si", "Si", "Si", "Si", "Si", "Si", "Si", "Si", "Si", "Si", "Si", "Si", "Si", "Mo", "Mo", "Mo", "Mo", "Mo", "Mo", "Mo", "Mo", "Mo", "Mo", "Mo", "Mo", "Si", "Si", "Si", "Si", "Si", "Si", "Si", "Si", "Si", "Si", "Si", "Si", "K", "K", "K", "K", "K", "K", "K", "K", "K", "K", "K", "K", "K", "K", "K", "K", "K", "K", "K", "K", "K", "K", "K", "K"], "positions_angstrom": [[1.598, 1.599, 5.5], [1.598, 4.795, 5.5], [1.598, 7.992, 5.5], [1.598, 11.189, 5.5], [4.795, 1.599, 5.5], [4.795, 4.795, 5.5], [4.795, 7.992, 5.5], [4.795, 11.189, 5.5], [7.992, 1.599, 5.5], [7.992, 4.795, 5.5], [7.992, 7.992, 5.5], [7.992, 11.189, 5.5], [0.0, 0.0, 6.724], [0.0, 3.197, 6.724], [0.0, 6.394, 6.724], [0.0, 9.59, 6.724], [3.197, 0.0, 6.724], [3.197, 3.197, 6.724], [3.197, 6.394, 6.724], [3.197, 9.59, 6.724], [6.394, 0.0, 6.724], [6.394, 3.197, 6.724], [6.394, 6.394, 6.724], [6.394, 9.59, 6.724], [1.599, 1.599, 8.0], [1.599, 4.795, 8.0], [1.599, 7.992, 8.0], [1.599, 11.189, 8.0], [4.795, 1.599, 8.0], [4.795, 4.795, 8.0], [4.795, 7.992, 8.0], [4.795, 11.189, 8.0], [7.992, 1.599, 8.0], [7.992, 4.795, 8.0], [7.992, 7.992, 8.0], [7.992, 11.189, 8.0], [0.0, 0.0, 9.302], [0.0, 3.197, 9.302], [0.0, 6.394, 9.302], [0.0, 9.59, 9.302], [3.197, 0.0, 9.302], [3.197, 3.197, 9.302], [3.197, 6.394, 9.302], [3.197, 9.59, 9.302], [6.394, 0.0, 9.302], [6.394, 3.197, 9.302], [6.394, 6.394, 9.302], [6.394, 9.59, 9.302], [1.598, 1.598, 10.603], [1.598, 4.795, 10.603], [1.598, 7.992, 10.603], [1.598, 11.189, 10.603], [4.795, 1.598, 10.603], [4.795, 4.795, 10.603], [4.795, 7.992, 10.603], [4.795, 11.189, 10.603], [7.992, 1.598, 10.603], [7.992, 4.795, 10.603], [7.992, 7.992, 10.603], [7.992, 11.189, 10.603], [-0.004, 0.011, 11.89], [0.001, 3.194, 11.896], [-0.002, 6.385, 11.892], [-0.002, 9.596, 11.878], [3.198, 0.011, 11.89], [3.194, 3.202, 11.897], [3.199, 6.385, 11.891], [3.198, 9.586, 11.876], [6.396, 0.005, 11.885], [6.393, 3.199, 11.899], [6.39, 6.39, 11.887], [6.393, 9.591, 11.889], [1.604, 1.602, 13.242], [1.594, 4.791, 13.242], [1.592, 7.979, 13.186], [1.604, 11.202, 13.185], [4.796, 1.602, 13.225], [4.798, 4.798, 13.239], [4.799, 7.987, 13.218], [4.794, 11.184, 13.2], [7.989, 1.596, 13.235], [7.991, 4.794, 13.226], [7.994, 7.996, 13.204], [7.988, 11.191, 13.216], [0.008, -0.006, 14.462], [-0.008, 3.192, 14.468], [-0.002, 6.396, 14.488], [0.004, 9.606, 14.434], [3.2, -0.004, 14.487], [3.202, 3.198, 14.468], [3.186, 6.398, 14.464], [3.192, 9.576, 14.428], [6.387, -0.015, 14.439], [6.394, 3.196, 14.498], [6.397, 6.407, 14.444], [6.393, 9.59, 14.486], [1.582, 1.626, 15.823], [1.611, 4.761, 15.822], [1.555, 8.052, 15.676], [1.653, 11.137, 15.676], [4.827, 1.578, 15.751], [4.805, 4.861, 15.808], [4.781, 7.999, 15.779], [4.744, 11.133, 15.702], [7.979, 1.529, 15.799], [7.966, 4.82, 15.752], [8.044, 8.043, 15.711], [8.0, 11.192, 15.774], [6.694, 6.78, 18.246], [12.207, 6.982, 18.303], [10.098, 12.124, 18.304], [9.116, 16.086, 18.302], [6.024, 12.348, 18.237], [13.208, 15.834, 18.289], [6.244, 4.61, 22.31], [11.08, 4.677, 22.392], [9.419, 8.895, 22.125], [7.896, 13.242, 22.381], [14.296, 8.963, 22.222], [12.657, 13.172, 22.315], [7.733, 6.856, 26.064], [12.528, 6.856, 26.064], [10.93, 11.119, 26.064], [9.332, 15.381, 26.064], [6.135, 11.119, 26.064], [14.127, 15.381, 26.064], [6.135, 4.725, 29.813], [10.93, 4.725, 29.813], [9.332, 8.988, 29.813], [7.734, 13.25, 29.813], [14.127, 8.988, 29.813], [12.528, 13.25, 29.813]]}, "structure_relaxed_by_DFT": {"cell_angstrom": [[9.59, 0.0, 0.0], [0.0, 12.787, 0.0], [0.0, 0.0, 35.313]], "elements": ["Si", "Si", "Si", "Si", "Si", "Si", "Si", "Si", "Si", "Si", "Si", "Si", "Mo", "Mo", "Mo", "Mo", "Mo", "Mo", "Mo", "Mo", "Mo", "Mo", "Mo", "Mo", "Si", "Si", "Si", "Si", "Si", "Si", "Si", "Si", "Si", "Si", "Si", "Si", "Si", "Si", "Si", "Si", "Si", "Si", "Si", "Si", "Si", "Si", "Si", "Si", "Mo", "Mo", "Mo", "Mo", "Mo", "Mo", "Mo", "Mo", "Mo", "Mo", "Mo", "Mo", "Si", "Si", "Si", "Si", "Si", "Si", "Si", "Si", "Si", "Si", "Si", "Si", "Si", "Si", "Si", "Si", "Si", "Si", "Si", "Si", "Si", "Si", "Si", "Si", "Mo", "Mo", "Mo", "Mo", "Mo", "Mo", "Mo", "Mo", "Mo", "Mo", "Mo", "Mo", "Si", "Si", "Si", "Si", "Si", "Si", "Si", "Si", "Si", "Si", "Si", "Si", "K", "K", "K", "K", "K", "K", "K", "K", "K", "K", "K", "K", "K", "K", "K", "K", "K", "K", "K", "K", "K", "K", "K", "K"], "positions_angstrom": [[1.598, 1.599, 5.5], [1.598, 4.795, 5.5], [1.598, 7.992, 5.5], [1.598, 11.189, 5.5], [4.795, 1.599, 5.5], [4.795, 4.795, 5.5], [4.795, 7.992, 5.5], [4.795, 11.189, 5.5], [7.992, 1.599, 5.5], [7.992, 4.795, 5.5], [7.992, 7.992, 5.5], [7.992, 11.189, 5.5], [0.0, 0.0, 6.724], [0.0, 3.197, 6.724], [0.0, 6.394, 6.724], [0.0, 9.59, 6.724], [3.197, 0.0, 6.724], [3.197, 3.197, 6.724], [3.197, 6.394, 6.724], [3.197, 9.59, 6.724], [6.394, 0.0, 6.724], [6.394, 3.197, 6.724], [6.394, 6.394, 6.724], [6.394, 9.59, 6.724], [1.599, 1.599, 8.0], [1.599, 4.795, 8.0], [1.599, 7.992, 8.0], [1.599, 11.189, 8.0], [4.795, 1.599, 8.0], [4.795, 4.795, 8.0], [4.795, 7.992, 8.0], [4.795, 11.189, 8.0], [7.992, 1.599, 8.0], [7.992, 4.795, 8.0], [7.992, 7.992, 8.0], [7.992, 11.189, 8.0], [0.0, 0.0, 9.302], [0.0, 3.197, 9.302], [0.0, 6.394, 9.302], [0.0, 9.59, 9.302], [3.197, 0.0, 9.302], [3.197, 3.197, 9.302], [3.197, 6.394, 9.302], [3.197, 9.59, 9.302], [6.394, 0.0, 9.302], [6.394, 3.197, 9.302], [6.394, 6.394, 9.302], [6.394, 9.59, 9.302], [1.598, 1.598, 10.603], [1.598, 4.795, 10.603], [1.598, 7.992, 10.603], [1.598, 11.189, 10.603], [4.795, 1.598, 10.603], [4.795, 4.795, 10.603], [4.795, 7.992, 10.603], [4.795, 11.189, 10.603], [7.992, 1.598, 10.603], [7.992, 4.795, 10.603], [7.992, 7.992, 10.603], [7.992, 11.189, 10.603], [-0.002, 0.009, 11.904], [0.002, 3.194, 11.908], [0.001, 6.385, 11.902], [-0.002, 9.592, 11.895], [3.197, 0.009, 11.901], [3.195, 3.199, 11.908], [3.199, 6.384, 11.903], [3.2, 9.586, 11.895], [6.396, 0.004, 11.901], [6.394, 3.197, 11.907], [6.391, 6.389, 11.902], [6.394, 9.589, 11.9], [1.601, 1.608, 13.234], [1.596, 4.784, 13.236], [1.595, 7.98, 13.192], [1.604, 11.199, 13.188], [4.798, 1.603, 13.215], [4.8, 4.797, 13.231], [4.797, 7.98, 13.213], [4.793, 11.188, 13.196], [7.988, 1.595, 13.232], [7.991, 4.79, 13.218], [7.996, 7.989, 13.203], [7.992, 11.198, 13.215], [0.008, -0.0, 14.484], [-0.007, 3.191, 14.492], [0.002, 6.389, 14.482], [0.002, 9.605, 14.459], [3.199, 0.005, 14.474], [3.206, 3.199, 14.492], [3.191, 6.391, 14.482], [3.199, 9.575, 14.458], [6.389, -0.014, 14.475], [6.394, 3.196, 14.496], [6.398, 6.404, 14.475], [6.393, 9.589, 14.477], [1.6, 1.624, 15.801], [1.602, 4.762, 15.803], [1.572, 8.006, 15.662], [1.634, 11.175, 15.653], [4.81, 1.58, 15.723], [4.808, 4.851, 15.782], [4.791, 7.98, 15.752], [4.765, 11.149, 15.683], [7.976, 1.538, 15.782], [7.98, 4.804, 15.726], [8.031, 8.049, 15.695], [7.991, 11.181, 15.757], [6.767, 6.778, 18.317], [12.279, 6.987, 18.414], [10.102, 12.084, 18.41], [9.179, 16.074, 18.367], [6.034, 12.353, 18.354], [13.228, 15.842, 18.364], [6.162, 4.64, 22.336], [11.0, 4.706, 22.408], [9.364, 8.929, 22.144], [7.862, 13.257, 22.456], [14.217, 8.998, 22.244], [12.608, 13.221, 22.356], [7.743, 6.862, 26.055], [12.538, 6.862, 26.055], [10.94, 11.124, 26.055], [9.342, 15.386, 26.055], [6.145, 11.124, 26.055], [14.137, 15.386, 26.055], [6.145, 4.731, 29.804], [10.94, 4.731, 29.804], [9.342, 8.993, 29.804], [7.744, 13.255, 29.804], [14.137, 8.993, 29.804], [12.538, 13.255, 29.804]]}, "work_of_adhesion_is_capped": "The calculated work to part is larger than the metal's own work of cohesion, so the work of adhesion is the latter. The work to part is the interface's, and a margin of under about 0.1 J/m² doesn't settle which would break first.", "notes_on_the_results": {"warnings": ["The first layer's atoms have moved sideways against one another by 0.6 Å in rms, so that layer has turned or rearranged under the rest of the film, and the results are for that structure. In PET-MAD this placing takes 0.65 J/m² to part, against a median of 0.65 for all 16."]}, "run_times": ["search of a film's placings with PET-MAD (132 atoms): 110 s on 16 vCPUs (AMD EPYC).", "r²SCAN+rVV10 relaxation of a slab, 5 runs (24 to 132 atoms): 31 to 348 s each on 16 vCPUs (AMD EPYC)."]}